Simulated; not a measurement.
{"formula": "SrGaH5", "space_group": "Pnma", "property": "dielectric response", "method": {"name": "r²SCAN perturbation theory, at 0 K", "program": "dft", "known_error": "In our tests against measurements, in r²SCAN, electronic permittivities of main-group and closed-shell compounds were typically 4% too high (65 crystals)."}, "notes": ["The indices and the reflectance, at normal incidence, hold well below the gap and above the vibrations, and the polarisability is by Clausius and Mossotti's relation. A single permittivity is a mean over directions, and the single index and the reflectance follow from the mean electronic permittivity. The principal indices are listed lowest first, and the birefringence is their spread.", "Tensors have x along a and y in the plane of a and b, and a Born tensor is that of the atom at its site's listed position, with a row for each direction of the field. An element's sites are numbered in the structure's order.", "The listed frequencies are harmonic, at Γ and transverse, with each degenerate set given once. Stability away from Γ wasn't calculated.", "The remaining notes are on the crystal's structure and ground state.", "The gap in r²SCAN is typically 20 to 30% too narrow, by our tests."], "caution": "Some of these results are doubtful; see the notes after them.", "structure": {"cell": {"a": 8.53, "b": 4.708, "c": 8.775}, "sites": [["Sr", "4c", 0.0065, 0.25, 0.1839], ["Ga", "4c", 0.1647, 0.25, 0.5835], ["H", "4c", 0.023, 0.25, 0.9118], ["H", "4c", 0.2159, 0.25, 0.41], ["H", "4c", 0.479, 0.25, 0.9028], ["H", "8d", 0.2253, 0.5235, 0.6691]], "relaxed_in": "r²SCAN", "starting_structure": "a calculated one from the Materials Project"}, "values": {"static_permittivity": null, "electronic_permittivity": 3.67, "ionic_permittivity": null, "refractive_index": 1.92, "principal_refractive_indices": [1.876, 1.928, 1.942], "birefringence": 0.066, "reflectance_below_the_gap": 0.099, "electronic_polarisability_Å3_per_formula_unit": 9.9, "static_permittivity_tensor": null, "electronic_permittivity_tensor": [[3.52, 0, 0], [0, 3.77, 0], [0, 0, 3.72]], "born_charges_e": [{"site": "Sr", "mean": 2.24, "tensor": [[2.17, 0, -0.07], [0, 2.34, 0], [0.01, 0, 2.2]]}, {"site": "Ga", "mean": 1.57, "tensor": [[1.5, 0, -0.03], [0, 1.56, 0], [-0.04, 0, 1.65]]}, {"site": "H1", "mean": -1.02, "tensor": [[-0.84, 0, 0.05], [0, -1.16, 0], [0.02, 0, -1.05]]}, {"site": "H2", "mean": -0.71, "tensor": [[-0.66, 0, 0.11], [0, -0.44, 0], [0.11, 0, -1.02]]}, {"site": "H3", "mean": -0.67, "tensor": [[-0.78, 0, -0.04], [0, -0.65, 0], [-0.01, 0, -0.6]]}, {"site": "H4", "mean": -0.7, "tensor": [[-0.69, -0.12, -0.01], [-0.16, -0.82, -0.28], [-0.02, -0.22, -0.59]]}], "infrared_active_frequencies_cm-1": [67, 72, 82, 104, 113, 122, 123, 203, 426, 448, 449, 531, 567, 643, 669, 699, 715, 833, 847, 885, 885, 899, 980, 984, 1802, 1819, 1821, 1843, 1861, 1913, 1930], "permittivity_that_each_adds": null, "other_optical_frequencies_cm-1": [61, 68, 69, 87, 89, 95, 96, 102, 104, 114, 133, 135, 145, 157, 255, 260, 321, 439, 446, 451, 454, 483, 514, 519, 647, 683, 706, 710, 712, 741, 853, 854, 886, 888, 889, 890, 912, 914, 954, 954, 956, 1805, 1808, 1823, 1848, 1848, 1850, 1850, 1922, 1925], "highest_polar_longitudinal_frequency_cm-1": 1933}, "ground_state": {"method": "r²SCAN", "program": "dft", "energy_above_hull_meV_per_atom": 24, "magnetic_order": "none"}, "notes_on_the_results": {"notes": ["The static permittivity is too unsure to count as a result. It rests on a polar vibration so soft, at 72 cm⁻¹, that a small error in the forces would change it by more than a fifth. As calculated, the static permittivity would be 7.18 along a, 14.8 along b and 8.71 along c, with a mean of 10.2. The polar vibrations' mean frequency, weighted by what each adds and taken over inverse squares, is only roughly 104 cm⁻¹.", "The lowest optical vibration's kinetic energy is 96% Sr, and the highest one's 99% H.", "The structure's symmetry forbids piezoelectricity."]}, "run_times": {"this_property": ["r²SCAN DFPT Γ-point phonons, permittivity and Born charges with their ground state (28 atoms, 24 k-points, further k-points of its own for the field's response): 30 s on 16 vCPUs (AMD EPYC)."]}}